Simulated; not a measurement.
{"formula": "Ba6Rh2Cu", "space_group": "C2/m", "property": "Bader charges", "method": {"name": "r²SCAN+rVV10, with Bader's analysis of the density", "program": "our DFT code", "known_error": "In our tests on over 100 crystals, our DFT code's and VASP's mean charges of an element differed by 0.01 e in the median, and by about 0.3 e at most, in perchlorates, where our DFT code's match a calculation with all the electrons."}, "notes": ["Sites are numbered by element in the order of the structure's list, and are given only where an element's atoms differ by 0.05 e or more.", "A Bader charge is not an oxidation state: in a salt it's usually smaller, and in an alloy it also counts how the atoms share the space.", "Our own script averages the atoms' charges, and gives any maximum of the density on a bond between two like atoms of a non-metal or metalloid to those atoms.", "Electrons between the atoms, as in an electride, count as an atom's unless the density has a maximum there."], "caution": "The crystal's structure or ground state is in some doubt; see the notes after the results.", "values": {"mean_charges_e": {"Ba": 0.78, "Rh": -1.75, "Cu": -1.2}, "charges_of_unlike_sites_e": {"Ba1": 0.79, "Ba2": 0.85, "Ba3": 0.72}, "mean_basin_volumes_Å3": {"Ba": 44.0, "Rh": 40.5, "Cu": 38.2}, "electrons_outside_the_atoms_per_formula_unit": 0.02}, "structure": {"cell": {"a": 19.327, "b": 4.52, "c": 8.982, "beta": 102.14}, "sites": [["Ba", "4i", 0.1679, 0, 0.1055], ["Ba", "4i", 0.1713, 0, 0.566], ["Ba", "4i", 0.4912, 0, 0.7478], ["Rh", "4i", 0.3412, 0, 0.6764], ["Cu", "2a", 0, 0, 0]], "relaxed_in": "r²SCAN+rVV10", "starting_structure": "a calculated one from the Alexandria database"}, "ground_state": {"method": "r²SCAN+rVV10", "program": "our DFT code", "energy_above_hull_meV_per_atom": 63, "magnetic_order": "none"}, "notes_on_the_results": {"notes": ["The density has maxima away from the nuclei, whose 0.02 electrons per formula unit belong to no atom.", "The remaining notes are on the crystal's structure and ground state.", "No moments are counted, by the atomic spheres and the net moment, but the run that gives the ground state's energy is spin-polarised, which the real crystal may not be. Its spin density's absolute value adds up to 0.10 μB per atom. Other results here may be for a state without spin."]}, "run_times": {"this_property": ["Our DFT code, r²SCAN+rVV10 single point with Bader charges (9 atoms, 270 k-points, spin-polarised): 2.2 min on 16 vCPUs (Intel Xeon)."]}}